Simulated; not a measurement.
{"material": "amorphous SiO₂/largely crystalline HfO₂ with an oxide layer of 75% Ba and 25% Tb", "family": "dipole layers between amorphous silica and largely crystalline hafnia", "design": {"dopant": "Tb", "codopant": "Ba", "share": 75}, "added_cations_1e14_per_cm2": {"Ba": 5.44, "Tb": 1.81}, "method": "Learned potentials made this structure. NEP89 quenched the two films, and PET-MAD relaxed them, and then, with every mass set to 25 u, melted the middle of the stack at 5000 K, held it at 3200 K for 4.5 ps, cooled it to 1400 K in 9 ps and then to 100 K, and relaxed it. r²SCAN in our DFT code at 500 eV (PAW, Γ point, dipole correction) then relaxed it for up to 12 steps, towards 0.12 eV/Å. Atoms tagged 0 stayed where the potentials put them, and those tagged 2 moved as one body. The undoped stacks' and crystalline oxides' values were calculated beforehand in our DFT code, with the same PAW files. A threshold shift is the vacuum step of a blank, which is the same stack with a layer of HfO₂, less this stack's. The learned potential is poor for open 4f shells, so it melted Y in place of Tb, and only the DFT relaxation tells the two apart. There Tb is trivalent, with its 4f electrons held in the core, so their levels are left out of the gap.", "check_against_measurements": "This method missed its check: for six elements, differences between mean shifts were 0.32 V off, where 0.25 was allowed and predicting no change gives 0.44. That supports a large change's direction, and not its size. The other quantities are unchecked. No measured shift was compared for Ba. No measured shift was compared for Tb.", "limits": "There is no silicon channel, gate metal or fixed charge, and the layer was put at the interface by hand. The potentials have no explicit long-range electrostatics. PET-MAD's energies favour large dipoles more than r²SCAN's do, so it probably exaggerates differences between layers. The slab's free faces can set its gap. The melt's height is fixed by an assumed volume for each oxide, which the added thickness mostly repeats.", "note": "This is one small glass. Its step scatters from glass to glass by 0.6 to 1.2 V, depending on the layer, so only the mean of many is a prediction. A state's shares are as our DFT code divides it among the atoms, and another division would give other shares.", "caution": "Some of these results are doubtful; see the notes after them.", "zero_of_the_shifts": "The blank only adds HfO₂ to HfO₂, which should shift nothing, yet its vacuum step lies 0.26 ± 0.05 V from that of the stack with no layer, for an unknown cause. So the zero of these shifts is unsure by about that much, and those from the blank were mostly more negative than the measured ones.", "threshold_shift_of_all_cells_V": {"mean": -1.059, "standard_error": 0.084, "cells": 127, "mean_from_the_stack_with_no_layer": -0.798}, "r2SCAN": {"vacuum_step_hafnia_less_silica_eV": 0.714, "slab_gap_eV": 3.061, "highest_filled_state_shares": {"O": 0.92, "Si": 0.0, "Hf": 0.01, "Ba": 0.05, "Tb": 0.01}, "lowest_empty_state_shares": {"O": 0.69, "Si": 0.27, "Hf": 0.0, "Ba": 0.04, "Tb": 0.0}, "threshold_shift_V": -1.721, "largest_force_left_eV_per_angstrom": 0.077, "dopants": {"Ba": {"effective_coordination_number": 4.94, "oxygen_bond_angstrom": 2.68, "share_of_its_oxygens_on_Si": 0.28, "share_of_its_oxygens_on_Hf": 0.68}, "Tb": {"effective_coordination_number": 5.28, "oxygen_bond_angstrom": 2.252, "share_of_its_oxygens_on_Si": 0.2, "share_of_its_oxygens_on_Hf": 0.7}}, "Si_O_Si_bridges": 46, "oxygens_on_one_Si": 4, "O_O_bonds": 0}, "structure_from_the_learned_potentials": {"cell_angstrom": [10.5, 10.5, 30.0], "elements": "O Si O Si O O O O O O Si O Si O O O O Si O Si O O O Si O O Si O O O O Si Si Si O O Si O Si O O O O O O O Si Si Si O Si O Si Si O Si O O O O Si O Si Si O O O O O O Si O O Hf O O Hf Hf Hf Hf O Hf O O Hf O Hf Hf Hf Hf O Hf O O O Hf O O Hf Hf O O O O O O O O O O O Hf Hf O O O O O Hf O Hf Hf O Hf Hf O O O Hf O O O O O O O Hf O O O O O O O O O O O O Ba Ba Ba Ba O Tb Ba O O Ba Tb O", "tags": "01110011101001001010010001100110000011100011000111010000011110111111101121121222211212222111122112211222212212121121222121121112222112111112121111111111111111111", "positions_angstrom": [[3.092, 1.121, 7.773], [10.071, 10.314, 13.692], [5.231, 5.966, 10.14], [5.976, 0.024, 10.311], [2.183, 6.984, 5.982], [3.866, 6.94, 8.023], [3.098, 3.378, 11.663], [0.137, 7.407, 10.751], [4.424, 10.122, 10.39], [9.058, 6.115, 8.691], [2.896, 10.036, 10.862], [5.565, 9.463, 7.615], [1.804, 0.98, 8.739], [0.17, 4.85, 10.075], [3.583, 2.873, 5.959], [0.832, 9.074, 6.62], [1.779, 2.229, 9.732], [8.568, 6.41, 7.181], [1.92, 10.113, 9.584], [7.041, 9.083, 8.176], [3.903, 4.361, 8.256], [9.665, 9.122, 14.719], [1.005, 6.893, 8.294], [4.42, 4.039, 6.742], [9.868, 6.897, 6.291], [5.69, 7.644, 12.341], [7.789, 1.213, 12.148], [9.535, 0.22, 5.612], [8.294, 2.97, 8.242], [8.53, 1.525, 10.696], [2.503, 8.646, 11.579], [8.001, 0.454, 6.145], [0.483, 0.132, 6.347], [3.167, 1.306, 6.168], [6.786, 10.088, 5.407], [8.024, 4.979, 6.558], [0.928, 8.229, 11.974], [6.593, 5.236, 12.38], [7.586, 4.047, 11.953], [7.524, 7.674, 7.423], [7.779, 2.079, 5.966], [0.487, 0.898, 7.794], [6.873, 9.244, 9.783], [9.12, 4.611, 12.205], [7.997, 10.326, 7.674], [5.934, 3.531, 6.948], [3.774, 6.914, 6.378], [7.613, 2.353, 9.592], [2.789, 4.972, 11.706], [2.54, 0.811, 11.846], [7.532, 3.424, 6.89], [3.987, 5.704, 12.497], [3.947, 5.738, 9.129], [5.308, 9.598, 6.018], [4.627, 8.132, 5.666], [0.841, 7.464, 6.77], [4.285, 0.281, 5.6], [6.309, 1.366, 9.399], [6.412, 0.416, 11.823], [0.149, 9.636, 12.288], [1.988, 2.246, 11.33], [4.343, 5.45, 5.914], [10.494, 6.364, 9.462], [5.399, 6.215, 11.757], [7.222, 3.708, 10.42], [0.522, 2.769, 11.867], [1.311, 5.091, 12.391], [2.73, 5.64, 10.218], [8.533, 0.272, 13.192], [1.712, 0.873, 5.536], [0.097, 4.331, 11.594], [7.485, 2.676, 12.822], [3.783, 3.125, 22.586], [6.083, 8.153, 17.857], [6.123, 1.599, 16.409], [8.984, 8.371, 24.541], [2.946, 8.221, 17.487], [10.28, 3.12, 24.169], [2.369, 8.372, 23.068], [5.032, 3.12, 24.17], [6.504, 10.12, 22.778], [6.739, 10.236, 20.314], [5.152, 1.039, 20.528], [9.033, 6.62, 22.583], [8.264, 6.6, 20.393], [8.983, 1.373, 24.54], [10.28, 6.62, 24.168], [10.282, 10.119, 24.17], [7.617, 1.37, 23.065], [0.467, 5.79, 19.222], [2.663, 8.412, 20.999], [1.576, 3.098, 20.048], [7.894, 1.341, 20.93], [9.032, 10.119, 22.583], [3.734, 8.373, 24.544], [5.112, 3.22, 20.431], [7.342, 6.806, 18.65], [3.734, 4.877, 24.545], [2.368, 4.874, 23.069], [3.661, 6.569, 20.354], [9.386, 6.054, 15.124], [0.925, 4.871, 24.591], [3.734, 1.374, 24.543], [8.984, 4.872, 24.541], [1.255, 6.622, 22.78], [1.925, 9.156, 16.047], [9.034, 3.121, 22.582], [6.177, 8.37, 24.589], [3.633, 3.062, 19.165], [6.506, 3.12, 22.78], [2.171, 6.825, 18.87], [5.032, 10.12, 24.17], [6.567, 3.3, 17.218], [0.038, 4.328, 20.701], [6.176, 1.37, 24.592], [7.646, 8.494, 20.969], [1.255, 3.121, 22.781], [1.255, 10.122, 22.781], [7.618, 4.87, 23.065], [8.276, 3.98, 16.519], [2.367, 1.372, 23.069], [8.506, 5.997, 16.982], [4.513, 6.973, 18.417], [7.617, 8.371, 23.066], [3.571, 10.178, 20.407], [2.404, 5.018, 20.847], [10.291, 6.775, 17.467], [3.783, 10.122, 22.585], [5.031, 6.62, 24.169], [6.504, 6.62, 22.778], [3.784, 6.623, 22.585], [7.714, 4.792, 21.07], [10.354, 2.013, 19.607], [0.926, 8.371, 24.593], [9.024, 4.991, 18.881], [2.278, 1.276, 20.929], [8.851, 3.235, 20.283], [1.326, 4.122, 18.333], [10.062, 7.317, 20.173], [0.926, 1.37, 24.593], [4.66, 8.915, 16.597], [6.176, 4.869, 24.591], [5.161, 8.985, 19.882], [7.252, 9.833, 18.442], [0.197, 1.063, 14.422], [7.258, 7.586, 16.242], [6.768, 3.069, 19.224], [5.071, 5.169, 20.53], [5.312, 4.624, 16.755], [3.763, 7.982, 14.171], [10.486, 9.924, 20.332], [8.191, 0.231, 16.301], [3.439, 1.081, 16.522], [1.13, 7.457, 13.338], [0.567, 7.493, 15.485], [0.237, 3.542, 15.138], [2.59, 6.612, 16.094], [2.534, 3.295, 15.874], [7.993, 7.451, 13.615], [3.216, 4.78, 17.211], [2.675, 9.931, 18.648]]}, "structure_after_r2SCAN": {"cell_angstrom": [10.5, 10.5, 30.0], "elements": "O Si O Si O O O O O O Si O Si O O O O Si O Si O O O Si O O Si O O O O Si Si Si O O Si O Si O O O O O O O Si Si Si O Si O Si Si O Si O O O O Si O Si Si O O O O O O Si O O Hf O O Hf Hf Hf Hf O Hf O O Hf O Hf Hf Hf Hf O Hf O O O Hf O O Hf Hf O O O O O O O O O O O Hf Hf O O O O O Hf O Hf Hf O Hf Hf O O O Hf O O O O O O O Hf O O O O O O O O O O O O Ba Ba Ba Ba O Tb Ba O O Ba Tb O", "tags": "01110011101001001010010001100110000011100011000111010000011110111111101121121222211212222111122112211222212212121121222121121112222112111112121111111111111111111", "positions_angstrom": [[3.092, 1.121, 7.773], [10.147, 10.298, 13.672], [5.232, 5.973, 10.124], [6.0, 0.018, 10.332], [2.183, 6.984, 5.982], [3.866, 6.94, 8.023], [3.092, 3.374, 11.655], [0.149, 7.385, 10.742], [4.448, 10.124, 10.399], [9.058, 6.115, 8.691], [2.91, 10.02, 10.844], [5.565, 9.463, 7.615], [1.804, 0.98, 8.739], [0.178, 4.827, 10.052], [3.583, 2.873, 5.959], [0.832, 9.074, 6.62], [1.775, 2.223, 9.728], [8.568, 6.41, 7.181], [1.951, 10.101, 9.549], [7.041, 9.083, 8.176], [3.903, 4.361, 8.256], [9.715, 9.098, 14.674], [1.005, 6.893, 8.294], [4.42, 4.039, 6.742], [9.868, 6.897, 6.291], [5.685, 7.663, 12.31], [7.835, 1.23, 12.151], [9.535, 0.22, 5.612], [8.294, 2.97, 8.242], [8.548, 1.546, 10.684], [2.522, 8.619, 11.529], [8.001, 0.454, 6.145], [0.483, 0.132, 6.347], [3.167, 1.306, 6.168], [6.786, 10.088, 5.407], [8.024, 4.979, 6.558], [0.958, 8.204, 11.963], [6.579, 5.243, 12.359], [7.57, 4.056, 11.934], [7.524, 7.674, 7.423], [7.779, 2.079, 5.966], [0.487, 0.898, 7.794], [6.886, 9.24, 9.775], [9.104, 4.61, 12.143], [7.997, 10.326, 7.674], [5.934, 3.531, 6.948], [3.774, 6.914, 6.378], [7.611, 2.357, 9.598], [2.782, 4.969, 11.701], [2.546, 0.801, 11.81], [7.532, 3.424, 6.89], [3.984, 5.704, 12.477], [3.947, 5.738, 9.129], [5.308, 9.598, 6.018], [4.627, 8.132, 5.666], [0.841, 7.464, 6.77], [4.285, 0.281, 5.6], [6.32, 1.353, 9.4], [6.47, 0.401, 11.831], [0.184, 9.612, 12.25], [1.981, 2.24, 11.331], [4.343, 5.45, 5.914], [10.501, 6.346, 9.466], [5.39, 6.229, 11.748], [7.191, 3.71, 10.401], [0.509, 2.753, 11.848], [1.301, 5.082, 12.368], [2.726, 5.63, 10.203], [8.626, 0.33, 13.184], [1.712, 0.873, 5.536], [0.092, 4.315, 11.582], [7.469, 2.687, 12.801], [3.868, 3.081, 22.565], [6.134, 8.138, 17.883], [6.141, 1.534, 16.394], [9.069, 8.327, 24.52], [2.995, 8.19, 17.508], [10.366, 3.076, 24.148], [2.454, 8.329, 23.047], [5.118, 3.077, 24.149], [6.589, 10.077, 22.758], [6.825, 10.215, 20.307], [5.232, 1.014, 20.564], [9.118, 6.576, 22.562], [8.307, 6.563, 20.38], [9.068, 1.329, 24.52], [10.366, 6.576, 24.148], [10.367, 10.076, 24.149], [7.703, 1.326, 23.044], [0.5, 5.732, 19.181], [2.769, 8.371, 20.967], [1.636, 3.044, 20.002], [7.998, 1.298, 20.896], [9.118, 10.075, 22.562], [3.82, 8.329, 24.523], [5.172, 3.18, 20.436], [7.382, 6.767, 18.631], [3.819, 4.833, 24.524], [2.453, 4.83, 23.048], [3.703, 6.5, 20.35], [9.389, 5.972, 15.103], [1.01, 4.827, 24.57], [3.819, 1.33, 24.522], [9.069, 4.828, 24.52], [1.341, 6.578, 22.759], [1.963, 9.119, 16.058], [9.119, 3.077, 22.561], [6.262, 8.326, 24.568], [3.716, 3.021, 19.129], [6.591, 3.076, 22.759], [2.216, 6.764, 18.84], [5.117, 10.076, 24.149], [6.611, 3.228, 17.214], [0.108, 4.266, 20.659], [6.262, 1.326, 24.57], [7.688, 8.448, 20.945], [1.34, 3.077, 22.76], [1.34, 10.079, 22.76], [7.704, 4.826, 23.044], [8.325, 3.874, 16.527], [2.453, 1.328, 23.048], [8.515, 5.927, 16.979], [4.564, 6.945, 18.422], [7.703, 8.327, 23.045], [3.65, 10.153, 20.394], [2.47, 4.951, 20.819], [10.3, 6.712, 17.434], [3.868, 10.078, 22.564], [5.117, 6.576, 24.148], [6.589, 6.576, 22.757], [3.869, 6.58, 22.564], [7.792, 4.743, 21.044], [10.423, 1.974, 19.538], [1.011, 8.327, 24.572], [9.062, 4.941, 18.851], [2.343, 1.233, 20.896], [8.906, 3.183, 20.265], [1.382, 4.077, 18.28], [10.108, 7.265, 20.129], [1.011, 1.326, 24.572], [4.71, 8.87, 16.588], [6.262, 4.826, 24.57], [5.243, 9.02, 19.769], [7.378, 9.796, 18.442], [0.348, 1.016, 14.379], [7.32, 7.584, 16.231], [6.822, 3.014, 19.215], [5.14, 5.132, 20.521], [5.437, 4.62, 16.724], [3.788, 7.996, 14.216], [10.556, 9.892, 20.329], [8.205, 0.154, 16.272], [3.477, 1.035, 16.509], [1.192, 7.434, 13.317], [0.6, 7.434, 15.485], [0.31, 3.466, 15.304], [2.637, 6.586, 16.077], [2.65, 3.283, 15.855], [7.963, 7.414, 13.704], [3.322, 4.763, 17.221], [2.733, 9.908, 18.634]]}, "notes_on_the_results": {"known_limit": "Where our DFT code holds a lanthanide's 4f shell in the core, it uses pslibrary's PAW files with an added f projector. That projector was set by agreement with VASP, so a repeat in VASP isn't wholly independent. "}, "run_times": ["melt and quench of 2 cells with the learned potential PET-MAD, 64 runs (161 atoms): 2,252 to 5,806 s each on 4 vCPUs (AMD EPYC, Intel Xeon).", "r²SCAN relaxation in our DFT code, 127 runs (161 atoms): 147 to 1,047 s each on 16 vCPUs (AMD EPYC, Intel Xeon).", "HSE06 single point in our DFT code, 4 runs (161 atoms): 501 to 868 s each on 16 vCPUs (AMD EPYC, Intel Xeon)."]}